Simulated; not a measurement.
{"formula": "Y4PdGa12", "space_group": "Im-3m", "property": "Bader charges", "method": {"name": "r²SCAN, with Bader's analysis of the density", "program": "our DFT code", "known_error": "In our tests on over 100 crystals, our DFT code's and VASP's mean charges of an element differed by 0.01 e in the median, and by about 0.3 e at most, in perchlorates, where our DFT code's match a calculation with all the electrons."}, "notes": ["Sites are numbered by element in the order of the structure's list, and are given only where an element's atoms differ by 0.05 e or more.", "A Bader charge is not an oxidation state: in a salt it's usually smaller, and in an alloy it also counts how the atoms share the space.", "Our own script averages the atoms' charges, and gives any maximum of the density on a bond between two like atoms of a non-metal or metalloid to those atoms.", "Electrons between the atoms, as in an electride, count as an atom's unless the density has a maximum there."], "values": {"mean_charges_e": {"Y": 1.55, "Pd": -0.85, "Ga": -0.45}, "charges_of_unlike_sites_e": {"Ga1": -0.5, "Ga2": -0.4}, "mean_basin_volumes_Å3": {"Y": 15.6, "Pd": 20.9, "Ga": 19.4}}, "structure": {"cell": {"a": 8.581}, "sites": [["Y", "8c", 0.25, 0.25, 0.25], ["Pd", "2a", 0, 0, 0], ["Ga", "12d", 0.25, 0, 0.5], ["Ga", "12e", 0.2977, 0, 0]], "relaxed_in": "r²SCAN", "starting_structure": "a calculated one from the Materials Project"}, "ground_state": {"method": "r²SCAN", "program": "our DFT code", "energy_above_hull_meV_per_atom": 0, "magnetic_order": "none"}, "run_times": {"this_property": ["Our DFT code, r²SCAN single point with Bader charges (17 atoms, 7×7×7 k-mesh): 27 s on 4 vCPUs (AMD EPYC)."]}}